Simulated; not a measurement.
{"subject": "A step of wet etching: the Si–Si bond of SiH₂(OH)–SiH₂BH₃⁻, attacked in water by OH⁻, with 3 further water molecules", "context": "The cluster is a free molecule that stands for one site of boron-doped silicon, with no lattice to hold it. The etchant is met in TMAH, KOH and ammonia baths. Clusters and etchants are crossed systematically, so this needn't be a workable etch, and one step's rate isn't a film's etch rate.", "cluster_smiles": "[BH3-][SiH2:2][SiH2:1]O", "etchant_smiles": "[OH-:3]", "numbered_atoms": "1 is the centre, 2 leaves it, and 3 or an atom like it attacks. Protons on N, O, S and halogens are free to move, so the names are of the starting forms.", "total_charge": -2, "method": {"search": "A learned potential (OrbMol-v2), with a correction for the solvent that we fitted to DFT, searched at random for the complexes, intermediates and saddles, with protons passing directly or by way of the other molecules. It kept only paths on which the named etchant breaks the named bond, though a water may bind the centre too, and which leave the cluster's other bonds whole. So an attack by another of the molecules, on another bond or on a capping group may be faster. Most of that search ran on a quicker network that we taught to copy the potential, which then refined the lowest. All structures are closed shells, so no path by way of radicals, or of the solid's own electrons and holes, was searched.", "structures_and_vibrations": "B3LYP-D4 in PySCF, in a C-PCM continuum of water with SMD's radii (but at least 2 Å for metals), then converged the lowest candidates, followed each saddle downhill to both its ends by relaxations in short steps, and gave the vibrations, by differences of its forces. Its basis is def2-SVP on H to F, and def2-TZVP on heavier atoms without the main groups' f functions, with diffuse functions on N, chalcogens and halogens. Every structure, vibration and energy here is from DFT or beyond. ", "energies": "Final energies are single points by PySCF, in the def2-TZVPD basis with density fitting, in SMD's continuum of water at 25 °C, with SMD18's radii for Br and I and at least 2 Å for each metal. Elements past Kr have def2's scalar-relativistic core potentials, and there is no other relativity, no spin–orbit coupling and no counterpoise correction. The second continuum is C-PCM, with 1.2 times the van der Waals radii (1.32 Å for H, and at least 2.4 Å for metals) and no surface tensions. The values in a vacuum are on the same structures. There most ions with two or more negative charges don't bind their last electrons, which only the basis holds in. CCSD(T) is a composite estimate of its basis limit in a vacuum, with ωB97M-V's solvation energy added: Hartree–Fock in quadruple zeta, MP2's correlation extrapolated from triple and quadruple zeta (both by PySCF), and Psi4's DLPNO-CCSD(T) less its local MP2 in triple zeta, with its normal cut-offs, but for a tight one on pairs and looser ones on triples. The bases are jun-cc-pV(n+d)Z for H, B to F and Al to Cl, cc-pwCVnZ for the d block, and aug-cc-pwCVnZ less its highest diffuse shell for the heavier p block, with core potentials from Cu on. The d block's outer cores and the heavier p block's d shells are correlated, and other cores are frozen. On 14 small reactions of ours, the local approximation was 0.014 eV (0.6% of their mean size) from canonical CCSD(T) on average, and at most 0.04 eV (3%), and bound every complex a little too weakly.", "charges_and_bond_orders": "Charges, Wiberg's bond orders (both in intrinsic atomic orbitals) and frontier levels are ωB97M-V's in SMD. Atoms are numbered by their lines in that point's own structure, and angles are in degrees.", "free_energies": "A free energy adds to each method's energy the zero-point and thermal terms of a rigid rotor and harmonic oscillator, with Grimme's free-rotor entropy for soft modes, at 1 mol/L. Each state is the lowest arrangement that was found for it, with no symmetry number or entropy of conformers, so values are for one bond. Changes of conformer and of hydrogen bonds, the moves of protons away from an intermediate's centre or within the reactants' and products' complexes, and a metal's uptake of water are all taken to be fast.", "barriers_and_rates": "The barrier is the largest rise in free energy along the path, from the separate reactants, their complex, or any intermediate that is reached before that rise's top. B3LYP-D4, with estimated thermal terms, judges which minima off the path are so reached. But where such a minimum seemed deep enough to raise the barrier, and its way in lay within about 30 kJ/mol of that top, ωB97M-V at 25 °C settles it for all methods. Every method's barrier is along the path that is lowest by ωB97M-V, which needn't be its own lowest. Rates are Eyring's, with no tunnelling or recrossing. The continuum is that of pure water at 25 °C at every temperature, which is a rough stand-in for a hot or concentrated bath, and its own entropy is counted in the energy. Bringing molecules together costs a gas's entropy here, so a barrier from the separate reactants probably grows too fast with temperature, by roughly 15 kJ/mol in 100 K, and these rates give no reliable activation energy."}, "known_errors": "These calculations missed their check against measurements, in every method. On 31 measured rates of molecules in water, ωB97M-V's barriers are 13 kJ/mol (17%) off on average, which is over a hundredfold in rate. It orders 49 of 53 clearly different pairs of molecules' rates rightly, but its differences are about as far off as the measured ones are large. Against 19 etch rates of Si, Ge and their compounds, each taken as one site's barrier, it's 27 kJ/mol (30%) off, and orders only 16 of 21 clear pairs rightly, so it doesn't predict selectivities. Its 22 activation energies are 30 kJ/mol (51%) too low on average. No molecule tested an oxidation, fluoride's attack on Si, or any bond of Si or Ge but Si–O, and nothing tested HfO₂, ZrO₂, a low-k film or any III–V compound but AlN. For Si–Si and Si–H bonds, ωB97M-V's barriers are 4 kJ/mol (5%) off on average against five etch rates of silicon, in baths with no oxidant. Water's own path also runs in such a bath, so a barrier above water's doesn't mean that this etchant slows the step. In our own tests, three new searches in place of the one, with an earlier and less thorough way of following them up, moved 102 barriers by 4 kJ/mol (6%) on average, 13 of them by over 10, and by at most 26. Converging and vibrating the structures again in a triple-zeta basis on every atom moved 21 smaller cases' barriers by 1.2 kJ/mol (1.4%) on average, and by at most 4. The forces leave out the grid's response. Adding it, on a finer grid, moved 34 structures' free energies by 0.3 kJ/mol on average (0.4% of a typical barrier), and by at most 3.", "separate_reactants": {"about": "The zero of every level is the cluster alone at 1 mol/L, and the etchant together with its waters at 1 mol/L, each in the continuum.", "cluster": {"centre": "Si3", "centre's_charge": 0.82, "centre's_neighbours": [{"atoms": "Si3–Si2", "group": "SiH₂(B), which leaves", "length_ang": 2.347, "bond_order": 0.97, "charge": 0.3}, {"atoms": "Si3–O4", "group": "OH", "length_ang": 1.688, "bond_order": 0.72, "charge": -0.92, "hydrogen_bonds_accepted": 0, "angle_from_the_leaving_atom": 109}, {"atoms": "Si3–H10", "group": "H", "length_ang": 1.498, "bond_order": 0.9, "charge": -0.2, "angle_from_the_leaving_atom": 112}, {"atoms": "Si3–H11", "group": "H", "length_ang": 1.491, "bond_order": 0.92, "charge": -0.17, "angle_from_the_leaving_atom": 118}], "highest_filled_eV": -8.47, "lowest_empty_eV": 0.913, "imaginary_modes_counted_as_real_per_cm": ["18i"]}, "etchant_with_its_waters": {"molecules": "OH⁻ + 3 H₂O", "highest_filled_eV": -9.85}}, "mechanism": "associative: the centre takes a new group, and the bond breaks afterwards", "lowest_path_found": [{"point": "the reactants' complex", "molecules": "BSi₂H₇O²⁻ + 4 H₂O", "free_energy_at_25_C_kJ_per_mol": {"ωB97M-V": 5.5, "PBE0-D3(BJ)": 1.4, "r²SCAN-D4": -1.9, "LC-ωPBE-D3(BJ)": 8.5, "CCSD(T)": 2.9, "ωB97M-V in C-PCM": 1.6}, "energy_without_thermal_terms_by_ωB97M-V_kJ_per_mol": -59.5, "centre": "Si3", "centre's_charge": 0.82, "centre's_neighbours": [{"atoms": "Si3–Si2", "group": "SiH₂(B), which leaves", "length_ang": 2.36, "bond_order": 0.95, "charge": 0.27}, {"atoms": "Si3–O4", "group": "O", "length_ang": 1.631, "bond_order": 0.86, "charge": -1.03, "hydrogen_bonds_accepted": 3, "angle_from_the_leaving_atom": 114}, {"atoms": "Si3–H14", "group": "H", "length_ang": 1.508, "bond_order": 0.88, "charge": -0.21, "angle_from_the_leaving_atom": 110}, {"atoms": "Si3–H15", "group": "H", "length_ang": 1.509, "bond_order": 0.88, "charge": -0.21, "angle_from_the_leaving_atom": 108}]}, {"point": "saddle 1", "what": "Between the two ends of its descents, Si3–O7 forms and H20 moves from O7 to O8.", "unstable_mode_per_cm": "852i", "that_mode_mostly_changes": ["O8–H20", "O7–H20"], "free_energy_at_25_C_kJ_per_mol": {"ωB97M-V": 51.7, "PBE0-D3(BJ)": 51.9, "r²SCAN-D4": 45.5, "LC-ωPBE-D3(BJ)": 55.7, "CCSD(T)": 56.8, "ωB97M-V in C-PCM": 51.0}, "energy_without_thermal_terms_by_ωB97M-V_kJ_per_mol": -4.6, "centre": "Si3", "centre's_charge": 0.81, "centre's_neighbours": [{"atoms": "Si3–Si2", "group": "SiH₂(B), which leaves", "length_ang": 2.352, "bond_order": 0.97, "charge": 0.29}, {"atoms": "Si3–O4", "group": "OH", "length_ang": 1.714, "bond_order": 0.66, "charge": -0.94, "hydrogen_bonds_accepted": 0, "angle_from_the_leaving_atom": 106}, {"atoms": "Si3–O7", "group": "OH₂", "length_ang": 2.766, "bond_order": 0.1, "charge": -0.85, "hydrogen_bonds_accepted": 1, "angle_from_the_leaving_atom": 84}, {"atoms": "Si3–H14", "group": "H", "length_ang": 1.484, "bond_order": 0.92, "charge": -0.18, "angle_from_the_leaving_atom": 117}, {"atoms": "Si3–H15", "group": "H", "length_ang": 1.492, "bond_order": 0.9, "charge": -0.19, "angle_from_the_leaving_atom": 118}], "other_changing_bonds": [{"atoms": "O7–H20", "length_ang": 1.202, "bond_order": 0.45}, {"atoms": "O8–H20", "length_ang": 1.224, "bond_order": 0.42}]}, {"point": "intermediate 1", "what": "an adduct", "molecules": "BSi₂H₉O₂²⁻ + 3 H₂O", "free_energy_at_25_C_kJ_per_mol": {"ωB97M-V": 37.1, "PBE0-D3(BJ)": 40.1, "r²SCAN-D4": 38.8, "LC-ωPBE-D3(BJ)": 41.3, "CCSD(T)": 38.6, "ωB97M-V in C-PCM": 36.5}, "energy_without_thermal_terms_by_ωB97M-V_kJ_per_mol": -34.7, "centre": "Si3", "centre's_charge": 0.83, "centre's_neighbours": [{"atoms": "Si3–Si2", "group": "SiH₂(B), which leaves", "length_ang": 2.364, "bond_order": 0.95, "charge": 0.25}, {"atoms": "Si3–O4", "group": "OH", "length_ang": 1.855, "bond_order": 0.48, "charge": -0.93, "hydrogen_bonds_accepted": 1, "angle_from_the_leaving_atom": 95}, {"atoms": "Si3–O5", "group": "OH", "length_ang": 1.919, "bond_order": 0.43, "charge": -0.87, "hydrogen_bonds_accepted": 2, "angle_from_the_leaving_atom": 92}, {"atoms": "Si3–H14", "group": "H", "length_ang": 1.502, "bond_order": 0.89, "charge": -0.21, "angle_from_the_leaving_atom": 120}, {"atoms": "Si3–H15", "group": "H", "length_ang": 1.494, "bond_order": 0.89, "charge": -0.21, "angle_from_the_leaving_atom": 122}]}, {"point": "saddle 2", "what": "Between the two ends of its descents, Si3–Si2 breaks.", "unstable_mode_per_cm": "183i", "that_mode_mostly_changes": ["Si2–Si3"], "free_energy_at_25_C_kJ_per_mol": {"ωB97M-V": 91.5, "PBE0-D3(BJ)": 94.5, "r²SCAN-D4": 92.0, "LC-ωPBE-D3(BJ)": 107.3, "CCSD(T)": 95.9, "ωB97M-V in C-PCM": 91.3}, "energy_without_thermal_terms_by_ωB97M-V_kJ_per_mol": 20.1, "centre": "Si3", "centre's_charge": 1.2, "centre's_neighbours": [{"atoms": "Si3–Si2", "group": "SiH₂(B), which leaves", "length_ang": 2.934, "bond_order": 0.39, "charge": -0.18}, {"atoms": "Si3–O4", "group": "OH", "length_ang": 1.679, "bond_order": 0.71, "charge": -0.92, "hydrogen_bonds_accepted": 0, "angle_from_the_leaving_atom": 82}, {"atoms": "Si3–O6", "group": "OH", "length_ang": 1.689, "bond_order": 0.7, "charge": -0.93, "hydrogen_bonds_accepted": 0, "angle_from_the_leaving_atom": 86}, {"atoms": "Si3–H14", "group": "H", "length_ang": 1.488, "bond_order": 0.83, "charge": -0.24, "angle_from_the_leaving_atom": 83}, {"atoms": "Si3–H15", "group": "H", "length_ang": 1.512, "bond_order": 0.79, "charge": -0.27, "angle_from_the_leaving_atom": 177}]}, {"point": "intermediate 2", "what": "an intermediate with the bond broken and a new group on the centre", "molecules": "SiH₄O₂ + BSiH₅²⁻ + 3 H₂O", "free_energy_at_25_C_kJ_per_mol": {"ωB97M-V": 63.3, "PBE0-D3(BJ)": 66.4, "r²SCAN-D4": 59.6, "LC-ωPBE-D3(BJ)": 81.0, "CCSD(T)": 66.5, "ωB97M-V in C-PCM": 63.0}, "energy_without_thermal_terms_by_ωB97M-V_kJ_per_mol": -2.0, "centre": "Si3", "centre's_charge": 1.36, "centre's_neighbours": [{"atoms": "Si3–Si2", "group": "SiH₂(B), which leaves", "length_ang": 3.948, "bond_order": 0, "charge": -0.26}, {"atoms": "Si3–O4", "group": "OH", "length_ang": 1.653, "bond_order": 0.75, "charge": -0.92, "hydrogen_bonds_accepted": 0, "angle_from_the_leaving_atom": 82}, {"atoms": "Si3–O6", "group": "OH", "length_ang": 1.642, "bond_order": 0.79, "charge": -0.95, "hydrogen_bonds_accepted": 0, "angle_from_the_leaving_atom": 53}, {"atoms": "Si3–H14", "group": "H", "length_ang": 1.484, "bond_order": 0.85, "charge": -0.23, "angle_from_the_leaving_atom": 83}, {"atoms": "Si3–H15", "group": "H", "length_ang": 1.479, "bond_order": 0.9, "charge": -0.19, "angle_from_the_leaving_atom": 160}]}, {"point": "saddle 3", "what": "Between the two ends of its descents, H18 moves from O6 to Si2.", "unstable_mode_per_cm": "1054i", "that_mode_mostly_changes": ["O6–H18", "Si2–H18"], "free_energy_at_25_C_kJ_per_mol": {"ωB97M-V": 64.9, "PBE0-D3(BJ)": 66.0, "r²SCAN-D4": 54.8, "LC-ωPBE-D3(BJ)": 80.3, "CCSD(T)": 68.8, "ωB97M-V in C-PCM": 65.7}, "energy_without_thermal_terms_by_ωB97M-V_kJ_per_mol": 8.4, "centre": "Si3", "centre's_charge": 1.35, "centre's_neighbours": [{"atoms": "Si3–Si2", "group": "SiH₂(B), which leaves", "length_ang": 3.821, "bond_order": 0, "charge": -0.11}, {"atoms": "Si3–O4", "group": "OH", "length_ang": 1.664, "bond_order": 0.73, "charge": -0.93, "hydrogen_bonds_accepted": 0, "angle_from_the_leaving_atom": 82}, {"atoms": "Si3–O6", "group": "OH", "length_ang": 1.624, "bond_order": 0.85, "charge": -1.02, "hydrogen_bonds_accepted": 0, "angle_from_the_leaving_atom": 52}, {"atoms": "Si3–H14", "group": "H", "length_ang": 1.49, "bond_order": 0.84, "charge": -0.25, "angle_from_the_leaving_atom": 84}, {"atoms": "Si3–H15", "group": "H", "length_ang": 1.485, "bond_order": 0.89, "charge": -0.2, "angle_from_the_leaving_atom": 162}], "other_changing_bonds": [{"atoms": "Si2–H18", "length_ang": 1.945, "bond_order": 0.44}, {"atoms": "O6–H18", "length_ang": 1.175, "bond_order": 0.46}]}, {"point": "the products' complex", "molecules": "SiH₃O₂⁻ + BSiH₆⁻ + 3 H₂O", "free_energy_at_25_C_kJ_per_mol": {"ωB97M-V": -110.5, "PBE0-D3(BJ)": -88.9, "r²SCAN-D4": -105.5, "LC-ωPBE-D3(BJ)": -93.7, "CCSD(T)": -107.9, "ωB97M-V in C-PCM": -111.8}, "energy_without_thermal_terms_by_ωB97M-V_kJ_per_mol": -171.4, "centre": "Si3", "centre's_charge": 1.34, "centre's_neighbours": [{"atoms": "Si3–Si2", "group": "SiH₃(B), which leaves", "length_ang": 5.974, "bond_order": 0, "charge": 0.52}, {"atoms": "Si3–O4", "group": "O", "length_ang": 1.602, "bond_order": 0.93, "charge": -1.06, "hydrogen_bonds_accepted": 3}, {"atoms": "Si3–O6", "group": "OH", "length_ang": 1.67, "bond_order": 0.72, "charge": -0.93, "hydrogen_bonds_accepted": 0}, {"atoms": "Si3–H14", "group": "H", "length_ang": 1.492, "bond_order": 0.86, "charge": -0.23}, {"atoms": "Si3–H15", "group": "H", "length_ang": 1.496, "bond_order": 0.83, "charge": -0.25}]}], "barrier": {"at_25_C_kJ_per_mol": {"ωB97M-V": 91.5, "PBE0-D3(BJ)": 94.5, "r²SCAN-D4": 93.9, "LC-ωPBE-D3(BJ)": 107.3, "CCSD(T)": 95.9, "ωB97M-V in C-PCM": 91.3}, "range_over_the_methods_kJ_per_mol": 16.0, "that_range_as_percent_of_ωB97M-V's_barrier": 17, "by_ωB97M-V_it_runs": "from the separate reactants to saddle 2", "its_parts_by_ωB97M-V_kJ_per_mol": {"energy_in_a_vacuum": 244.8, "the_continuum": -224.7, "zero_point_energy": 15.5, "thermal_enthalpy": -3.0, "minus_T_times_entropy": 58.9}, "the_same_rise_by_the_structures'_B3LYP-D4_kJ_per_mol": 124.3}, "rates": [{"celsius": 25, "barrier_by_ωB97M-V_kJ_per_mol": 91.5, "log10_of_the_rate_per_second_with_1_mol_per_L_of_etchant": {"ωB97M-V": -3.2, "PBE0-D3(BJ)": -3.8, "r²SCAN-D4": -3.7, "LC-ωPBE-D3(BJ)": -6.0, "CCSD(T)": -4.0, "ωB97M-V in C-PCM": -3.2}, "log10_of_the_dilute_rate_constant_from_the_separate_reactants_by_ωB97M-V_L_per_mol_s": -3.2}, {"celsius": 80, "barrier_by_ωB97M-V_kJ_per_mol": 102.0, "log10_of_the_rate_per_second_with_1_mol_per_L_of_etchant": {"ωB97M-V": -2.2, "PBE0-D3(BJ)": -2.7, "r²SCAN-D4": -2.3, "LC-ωPBE-D3(BJ)": -4.6, "CCSD(T)": -2.9, "ωB97M-V in C-PCM": -2.2}}], "another_path": {"mechanism": "associative: the centre takes a new group, and the bond breaks afterwards", "points": ["the reactants' complex", "saddle 1", "intermediate 1", {"point": "saddle 4", "what": "Between the two ends of its descents, Si3–Si2 breaks and H16 moves from O4 to Si2.", "unstable_mode_per_cm": "214i", "that_mode_mostly_changes": ["Si2–Si3", "Si2–H16"], "free_energy_at_25_C_kJ_per_mol": {"ωB97M-V": 92.8, "PBE0-D3(BJ)": 95.1, "r²SCAN-D4": 92.8, "LC-ωPBE-D3(BJ)": 112.0, "CCSD(T)": 94.8, "ωB97M-V in C-PCM": 88.7}, "energy_without_thermal_terms_by_ωB97M-V_kJ_per_mol": 15.4, "centre": "Si3", "centre's_charge": 1.21, "centre's_neighbours": [{"atoms": "Si3–Si2", "group": "SiH₂(B), which leaves", "length_ang": 3.017, "bond_order": 0.33, "charge": -0.21}, {"atoms": "Si3–O4", "group": "OH", "length_ang": 1.688, "bond_order": 0.69, "charge": -0.9, "hydrogen_bonds_accepted": 1, "angle_from_the_leaving_atom": 82}, {"atoms": "Si3–O5", "group": "OH", "length_ang": 1.678, "bond_order": 0.71, "charge": -0.89, "hydrogen_bonds_accepted": 1, "angle_from_the_leaving_atom": 81}, {"atoms": "Si3–H14", "group": "H", "length_ang": 1.483, "bond_order": 0.86, "charge": -0.2, "angle_from_the_leaving_atom": 80}, {"atoms": "Si3–H15", "group": "H", "length_ang": 1.5, "bond_order": 0.82, "charge": -0.24, "angle_from_the_leaving_atom": 177}], "other_changing_bonds": [{"atoms": "Si2–H16", "length_ang": 2.504, "bond_order": 0.09}]}, "the products' complex"], "barrier_at_25_C_kJ_per_mol": {"ωB97M-V": 92.8, "PBE0-D3(BJ)": 95.1, "r²SCAN-D4": 94.7, "LC-ωPBE-D3(BJ)": 112.0, "CCSD(T)": 94.8, "ωB97M-V in C-PCM": 88.7}}, "net_reaction": {"about": "That bond's reaction with the neutral reagent, between separate molecules in the continuum with no explicit water, each at 1 mol/L but for water, which is pure. Against eight measured equilibria, ωB97M-V's net reactions are 28 kJ/mol (109%) too favourable for the four in which HF replaces a borate's OH, and 6 (47%) off on average for the rest.", "smiles": "O + [BH3-][SiH2][SiH2]O >> O[SiH2]O + [BH3-][SiH3]", "free_energy_at_25_C_kJ_per_mol": {"ωB97M-V": -113.9, "PBE0-D3(BJ)": -93.5, "r²SCAN-D4": -106.9, "LC-ωPBE-D3(BJ)": -100.8, "CCSD(T)": -109.3, "ωB97M-V in C-PCM": -118.2}, "energy_without_thermal_terms_by_ωB97M-V_kJ_per_mol": -98.1}, "starts_in_the_search": 7542, "doubts": ["With a charge of -2, the continuum's errors are likely to be much larger than usual.", "Some of these results are doubtful; see the notes after them."], "series": ["SiH₂(OH) bound to a substituted Si, in which what changes is the group that leaves", "SiH₂(OH)–SiH₂BH₃⁻ with each etchant"], "structures_ang": {"the separate cluster": ["B 1.819 0.455 -0.061", "Si -0.033 0.964 0.572", "Si -1.610 -0.534 -0.311", "O -1.011 -2.109 -0.207", "H 2.673 1.171 0.474", "H 1.856 0.582 -1.291", "H 2.007 -0.731 0.244", "H -0.547 2.323 0.180", "H -0.265 0.930 2.059", "H -1.901 -0.240 -1.750", "H -2.943 -0.623 0.352", "H -0.045 -2.188 -0.261"], "the reactants' complex": ["B -2.573 0.890 -1.200", "Si -2.054 -1.050 -0.914", "Si -0.617 -1.524 0.896", "O 0.717 -0.587 0.935", "O 0.229 1.947 0.363", "O 2.079 -0.325 3.158", "O 2.482 1.911 -1.300", "O 2.571 -0.867 -0.885", "H -3.460 0.962 -2.060", "H -1.583 1.520 -1.599", "H -2.976 1.369 -0.133", "H -3.225 -1.973 -0.666", "H -1.399 -1.697 -2.111", "H -0.238 -2.984 0.899", "H -1.403 -1.372 2.175", "H 0.407 0.987 0.613", "H -0.543 1.887 -0.233", "H 1.540 -0.425 2.310", "H 1.749 0.488 3.566", "H 2.606 0.936 -1.247", "H 1.682 2.052 -0.742", "H 2.176 -1.343 -1.630", "H 1.833 -0.801 -0.193"], "saddle 1": ["B 1.754 2.415 -0.202", "Si -0.259 2.190 -0.198", "Si -1.059 0.561 1.296", "O -0.994 1.284 2.849", "O 1.356 -0.797 -1.761", "O 1.481 -3.198 -0.207", "O -1.117 -1.045 -0.956", "O -1.230 -3.258 0.024", "H 2.099 2.726 0.944", "H 2.071 3.305 -1.000", "H 2.323 1.361 -0.514", "H -0.978 3.425 0.293", "H -0.916 1.946 -1.528", "H -0.188 -0.616 1.538", "H -2.473 0.110 1.142", "H -1.364 2.177 2.907", "H 1.695 0.003 -1.318", "H 1.575 -2.370 -0.726", "H 0.496 -3.272 -0.070", "H -1.234 -2.137 -0.468", "H -1.902 -0.826 -1.475", "H -1.513 -3.152 0.943", "H 0.378 -0.831 -1.514"], "intermediate 1": ["B -2.256 -1.417 -0.287", "Si -1.295 0.188 -1.095", "Si 0.553 1.078 0.079", "O -0.477 2.089 1.245", "O 1.798 -0.011 -0.894", "O -1.969 0.423 2.724", "O 1.170 -2.594 -0.514", "O 4.291 0.398 -0.051", "H -3.025 -1.904 -1.127", "H -2.924 -1.058 0.693", "H -1.453 -2.285 0.081", "H -2.240 1.349 -1.312", "H -0.805 -0.079 -2.499", "H 1.253 2.301 -0.440", "H 1.119 0.405 1.287", "H -1.059 2.709 0.780", "H 1.745 0.152 -1.848", "H -2.296 -0.192 2.042", "H -1.422 1.075 2.200", "H 1.432 -1.643 -0.664", "H 0.214 -2.542 -0.331", "H 4.295 1.298 0.306", "H 3.353 0.260 -0.377"], "saddle 2": ["B -1.587 -1.096 -1.510", "Si 0.344 -1.160 -0.770", "Si -0.300 -0.837 2.075", "O -1.649 -1.727 1.616", "O 0.810 3.179 0.129", "O 1.175 -1.599 2.388", "O -0.943 2.154 -1.824", "O 2.585 1.033 0.663", "H -2.234 -2.036 -1.004", "H -2.155 -0.052 -1.137", "H -1.683 -1.188 -2.744", "H 1.192 -0.207 -1.618", "H 0.959 -2.472 -1.269", "H -0.335 0.604 1.707", "H -0.675 -0.742 3.537", "H -1.771 -1.813 0.647", "H 0.199 2.789 -0.534", "H 1.606 -1.750 1.525", "H -0.399 2.018 -2.615", "H 1.437 2.456 0.345", "H -1.283 1.257 -1.609", "H 1.977 0.302 0.393", "H 2.733 0.888 1.610"], "intermediate 2": ["B -1.277 -1.345 -1.398", "Si 0.781 -1.126 -1.216", "Si -0.884 -0.513 2.311", "O -1.973 -1.609 1.724", "O 0.996 2.937 0.458", "O 0.676 -0.932 2.016", "O -1.008 2.024 -1.304", "O 2.952 0.907 0.349", "H -1.620 -2.354 -0.748", "H -1.884 -0.383 -0.890", "H -1.699 -1.493 -2.558", "H 1.203 -0.170 -2.344", "H 1.371 -2.399 -1.841", "H -1.177 0.824 1.739", "H -1.075 -0.509 3.778", "H -1.945 -1.738 0.746", "H 0.300 2.590 -0.142", "H 0.925 -0.936 1.015", "H -0.641 2.092 -2.199", "H 1.698 2.249 0.442", "H -1.215 1.068 -1.200", "H 2.330 0.189 0.011", "H 3.166 0.625 1.252"], "saddle 3": ["B -1.336 -1.256 -1.392", "Si 0.710 -1.190 -1.126", "Si -0.713 -0.647 2.378", "O -1.948 -1.589 1.781", "O 0.935 3.023 0.286", "O 0.766 -1.174 1.962", "O -0.968 2.066 -1.556", "O 2.826 0.936 0.511", "H -1.773 -2.254 -0.786", "H -1.874 -0.266 -0.863", "H -1.715 -1.329 -2.571", "H 1.295 -0.175 -2.108", "H 1.301 -2.454 -1.749", "H -0.932 0.750 1.907", "H -0.891 -0.702 3.851", "H -1.960 -1.682 0.802", "H 0.274 2.662 -0.345", "H 0.948 -1.117 0.803", "H -0.525 2.028 -2.418", "H 1.605 2.311 0.378", "H -1.212 1.132 -1.369", "H 2.252 0.197 0.171", "H 2.935 0.729 1.452"], "the products' complex": ["B -1.787 0.738 -0.457", "Si -3.707 1.338 -0.484", "Si 1.752 0.191 1.655", "O 1.884 -0.993 0.584", "O -0.419 -2.369 0.409", "O 1.073 1.589 1.041", "O 1.127 -0.301 -1.923", "O 4.250 -1.726 -0.331", "H -1.555 0.185 0.621", "H -1.060 1.729 -0.593", "H -1.598 -0.050 -1.391", "H -4.150 2.039 -1.740", "H -4.097 2.308 0.598", "H 3.067 0.669 2.171", "H 0.921 -0.235 2.824", "H -1.008 -1.617 0.217", "H 4.350 -1.250 -1.168", "H 0.214 1.482 0.581", "H 0.472 -1.927 0.487", "H 0.197 -0.054 -1.771", "H 1.445 -0.549 -1.013", "H 3.354 -1.437 0.019", "H -4.725 0.240 -0.335"], "saddle 4": ["B -2.806 -0.667 -0.498", "Si -1.674 -0.389 1.216", "Si 0.801 -1.768 0.177", "O 1.543 -0.812 1.354", "O 0.265 -1.071 -1.253", "O 3.225 1.182 0.488", "O 1.410 1.481 -1.609", "O -0.616 2.813 -0.227", "H -2.906 -1.889 -0.715", "H -2.195 -0.164 -1.466", "H -3.942 -0.163 -0.481", "H -1.813 1.110 1.565", "H -2.499 -0.917 2.396", "H 0.016 -2.950 0.610", "H 2.064 -2.378 -0.355", "H 0.764 -0.378 1.788", "H -0.672 -0.764 -1.228", "H 4.075 0.786 0.244", "H 2.689 0.433 0.848", "H 1.037 0.572 -1.592", "H 2.128 1.447 -0.935", "H -0.991 2.151 0.385", "H 0.097 2.334 -0.712"]}, "notes_on_the_results": {"doubts": ["The structures' own method gives a barrier 33 kJ/mol higher, so ωB97M-V's own saddle may lie elsewhere."]}, "run_times": ["search by a learned potential (OrbMol-v2) plus a model of solvation, 3 runs (11 to 23 atoms): 80 to 1,115 s each on 16 vCPUs (AMD EPYC).", "convergence of saddles, with the descents to their ends, by B3LYP-D4 in C-PCM water, in PySCF, 6 runs (23 atoms): 32 to 797 s each on 8 vCPUs (AMD EPYC, Intel Xeon).", "relaxation of the lowest candidates by B3LYP-D4 in C-PCM water, in PySCF, 5 runs (23 atoms): 59 to 1,114 s each on 8 vCPUs (AMD EPYC, Intel Xeon).", "vibrations by B3LYP-D4 in C-PCM water, in PySCF, 8 runs (23 atoms): 347 to 579 s each on 16 vCPUs (AMD EPYC, Intel Xeon).", "def2-TZVPD single points in PySCF, in four functionals in SMD water, and in ωB97M-V also in C-PCM and a vacuum, 15 runs (3 to 23 atoms): 18 to 543 s each on 4 vCPUs (AMD EPYC, Intel Xeon).", "relaxation of the lowest candidates by B3LYP-D4 in C-PCM water, in PySCF, 5 runs (3 to 12 atoms): 17 to 129 s each on 4 vCPUs (AMD EPYC, Intel Xeon).", "vibrations by B3LYP-D4 in C-PCM water, in PySCF, 5 runs (3 to 12 atoms): 7 to 172 s each on 4 vCPUs (AMD EPYC).", "search by a learned potential (OrbMol-v2) plus a model of solvation, 3 runs (3 to 8 atoms): 10 to 135 s each on 4 vCPUs (AMD EPYC, Intel Xeon)."]}